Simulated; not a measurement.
{"material": "amorphous SiO₂/largely crystalline HfO₂ with an oxide layer of 75% Ce and 25% Nb", "family": "dipole layers between amorphous silica and largely crystalline hafnia", "design": {"dopant": "Nb", "codopant": "Ce", "share": 75}, "added_cations_1e14_per_cm2": {"Ce": 5.44, "Nb": 1.81}, "method": "Learned potentials made this structure. NEP89 quenched the two films, and PET-MAD relaxed them, and then, with every mass set to 25 u, melted the middle of the stack at 5000 K, held it at 3200 K for 4.5 ps, cooled it to 1400 K in 9 ps and then to 100 K, and relaxed it. r²SCAN at 500 eV (PAW, Γ point, dipole correction) then relaxed it for up to 12 steps, towards 0.12 eV/Å. Atoms tagged 0 stayed where the potentials put them, and those tagged 2 moved as one body. The undoped stacks' and crystalline oxides' values were calculated beforehand in the DFT code, with the same PAW files. A threshold shift is the vacuum step of a blank, which is the same stack with a layer of HfO₂, less this stack's.", "check_against_measurements": "This method missed its check: for six elements, differences between mean shifts were 0.32 V off, where 0.25 was allowed and predicting no change gives 0.44. That supports a large change's direction, and not its size. The other quantities are unchecked. No measured shift was compared for Ce. No measured shift was compared for Nb.", "limits": "There is no silicon channel, gate metal or fixed charge, and the layer was put at the interface by hand. The potentials have no explicit long-range electrostatics. PET-MAD's energies favour large dipoles more than r²SCAN's do, so it probably exaggerates differences between layers. The slab's free faces can set its gap. The melt's height is fixed by an assumed volume for each oxide, which the added thickness mostly repeats.", "note": "This is one small glass. Its step scatters from glass to glass by 0.6 to 1.2 V, depending on the layer, so only the mean of many is a prediction. A state's shares are as the DFT code divides it among the atoms, and another division would give other shares.", "zero_of_the_shifts": "The blank only adds HfO₂ to HfO₂, which should shift nothing, yet its vacuum step lies 0.26 ± 0.05 V from that of the stack with no layer, for an unknown cause. So the zero of these shifts is unsure by about that much, and those from the blank were mostly more negative than the measured ones.", "threshold_shift_of_all_cells_V": {"mean": -0.548, "standard_error": 0.058, "cells": 121, "mean_from_the_stack_with_no_layer": -0.285}, "r2SCAN": {"vacuum_step_hafnia_less_silica_eV": -0.942, "slab_gap_eV": 1.553, "highest_filled_state_shares": {"O": 0.95, "Si": 0.0, "Hf": 0.04, "Nb": 0.0, "Ce": 0.0}, "lowest_empty_state_shares": {"O": 0.04, "Si": 0.0, "Hf": 0.0, "Nb": 0.01, "Ce": 0.95}, "threshold_shift_V": -0.288, "largest_force_left_eV_per_angstrom": 0.521, "dopants": {"Ce": {"effective_coordination_number": 4.66, "oxygen_bond_angstrom": 2.204, "share_of_its_oxygens_on_Si": 0.3, "share_of_its_oxygens_on_Hf": 0.59}, "Nb": {"effective_coordination_number": 5.97, "oxygen_bond_angstrom": 1.989, "share_of_its_oxygens_on_Si": 0.23, "share_of_its_oxygens_on_Hf": 0.69}}, "Si_O_Si_bridges": 43, "oxygens_on_one_Si": 10, "O_O_bonds": 0}, "structure_from_the_learned_potentials": {"cell_angstrom": [10.5, 10.5, 30.0], "elements": "O Si O O Si Si O O O O O Si O Si O Si O O Si O O O O Si Si O Si O Si O Si O O O Si Si O O Si O O O Si O Si O Si Si Si O O O Si Si O O O Si O O O O O O O Si O O O O O O O O O Hf Hf O O O O O O O O Hf O O O O O O O Hf O O O O O O Hf Hf O O O O Hf O Hf Hf O O O Hf Hf O O O O Hf O O O Hf O Hf O O O Hf Hf Hf O Hf O Hf O Hf Hf Hf Hf O O Hf O O O O O Nb Ce O Ce O O Ce O O O O Ce O Ce O O Ce Nb O O", "tags": "1000001100100110001011011011110010101011100100010011000011100010000010102122111222221221122212122111122111111221111212211121222222222211112211111111111111111111111111111", "positions_angstrom": [[8.433, 9.403, 9.806], [5.124, 1.172, 6.409], [5.323, 3.706, 8.747], [8.865, 1.651, 6.112], [7.66, 2.62, 6.631], [10.136, 1.412, 7.082], [4.808, 2.209, 14.078], [3.988, 0.534, 10.505], [8.237, 4.099, 6.379], [4.528, 6.225, 8.753], [10.365, 8.694, 12.274], [8.641, 9.618, 8.239], [7.549, 8.554, 5.388], [3.336, 2.859, 13.919], [3.164, 2.818, 12.252], [0.167, 6.698, 8.773], [8.772, 8.165, 7.537], [3.753, 8.69, 9.214], [3.0, 10.088, 9.638], [9.89, 0.076, 7.961], [9.921, 4.282, 10.133], [7.309, 1.722, 12.856], [0.75, 8.021, 7.977], [9.595, 7.431, 11.674], [1.412, 9.152, 12.085], [2.434, 0.303, 8.273], [7.256, 8.753, 10.729], [8.017, 7.672, 11.671], [2.193, 3.473, 11.132], [3.155, 4.294, 10.101], [5.025, 7.752, 8.798], [9.002, 6.321, 5.569], [4.306, 6.942, 14.726], [10.246, 2.674, 8.111], [7.905, 2.325, 11.498], [6.013, 2.256, 8.944], [9.143, 1.836, 10.533], [3.163, 4.462, 7.35], [10.26, 2.732, 9.719], [1.008, 4.207, 12.11], [6.492, 2.185, 10.536], [3.552, 1.296, 6.029], [1.809, 5.321, 7.048], [2.384, 7.847, 12.34], [9.44, 5.14, 6.597], [1.423, 5.681, 8.601], [2.34, 0.419, 6.663], [9.924, 4.55, 11.726], [8.935, 7.883, 5.928], [7.305, 10.165, 7.515], [1.712, 9.755, 10.615], [0.393, 7.007, 18.928], [4.047, 4.688, 8.742], [1.264, 8.144, 6.428], [5.156, 1.198, 8.047], [0.493, 4.634, 6.327], [6.214, 7.894, 9.859], [4.292, 5.369, 15.302], [1.825, 10.003, 13.411], [9.471, 5.82, 8.075], [0.996, 1.225, 6.257], [10.416, 8.448, 5.524], [9.8, 5.997, 12.465], [2.024, 6.709, 6.181], [6.22, 2.295, 5.919], [6.49, 9.203, 6.466], [7.465, 2.416, 8.235], [5.609, 8.139, 7.322], [10.261, 7.116, 10.241], [2.268, 9.375, 6.141], [1.264, 2.435, 10.274], [5.518, 10.246, 5.732], [4.48, 5.015, 24.563], [3.031, 8.6, 20.816], [6.964, 10.264, 22.795], [8.439, 3.264, 24.182], [4.348, 3.295, 20.395], [5.616, 1.572, 20.964], [3.106, 1.563, 20.646], [1.714, 3.261, 22.796], [4.482, 8.513, 24.559], [6.961, 3.265, 22.799], [9.686, 3.273, 22.595], [4.482, 1.514, 24.56], [5.609, 8.464, 20.846], [5.849, 5.015, 23.089], [4.439, 10.266, 22.602], [1.677, 8.556, 17.413], [0.389, 10.158, 19.097], [1.714, 6.761, 22.798], [2.04, 1.509, 24.61], [9.734, 1.516, 24.548], [2.871, 10.225, 18.899], [0.601, 5.011, 23.081], [9.657, 3.772, 14.952], [7.294, 8.515, 24.61], [2.039, 5.009, 24.611], [3.131, 4.998, 20.472], [0.36, 8.488, 20.959], [5.623, 10.394, 19.069], [9.568, 3.237, 20.476], [0.604, 8.51, 23.079], [4.436, 6.766, 22.604], [8.296, 1.465, 20.877], [8.106, 10.232, 18.884], [5.572, 5.025, 20.991], [9.418, 10.221, 20.501], [3.15, 9.553, 15.569], [7.069, 5.077, 18.668], [0.604, 1.51, 23.078], [7.295, 1.513, 24.609], [5.627, 6.607, 18.889], [3.221, 4.447, 14.414], [6.872, 8.557, 19.154], [1.644, 1.491, 19.134], [2.04, 8.512, 24.61], [3.025, 7.082, 18.943], [6.963, 6.764, 22.8], [1.717, 10.262, 22.793], [1.547, 0.356, 15.523], [0.252, 5.024, 20.92], [1.6, 7.182, 14.994], [9.732, 5.016, 24.555], [6.968, 1.468, 19.362], [9.734, 8.512, 24.55], [8.44, 6.762, 24.183], [4.434, 3.269, 22.604], [9.687, 6.765, 22.594], [7.292, 5.014, 24.613], [3.185, 3.26, 24.188], [8.44, 10.262, 24.18], [5.851, 1.513, 23.088], [9.69, 10.265, 22.594], [3.186, 10.26, 24.186], [8.341, 8.468, 20.71], [9.726, 3.129, 17.047], [8.171, 2.013, 16.106], [4.366, 6.686, 20.521], [3.186, 6.76, 24.188], [5.852, 8.514, 23.088], [4.216, 10.345, 20.495], [5.955, 8.53, 17.226], [0.379, 1.534, 20.858], [9.479, 6.728, 20.385], [8.556, 2.654, 18.713], [8.328, 4.932, 20.216], [5.761, 4.744, 15.172], [6.592, 9.937, 11.531], [8.558, 3.737, 12.165], [3.234, 8.409, 13.99], [5.18, 0.768, 12.306], [8.032, 4.514, 17.034], [0.61, 5.402, 14.746], [5.909, 3.293, 18.979], [4.589, 9.381, 13.262], [4.108, 7.912, 17.126], [0.901, 1.544, 17.058], [0.645, 4.729, 16.847], [8.19, 6.989, 18.654], [2.132, 2.048, 14.583], [10.216, 8.076, 16.679], [0.414, 3.252, 18.929], [1.909, 4.995, 18.648], [10.406, 9.802, 15.528], [3.699, 5.608, 16.788], [7.396, 3.331, 14.885], [1.663, 8.621, 19.425], [9.518, 6.678, 15.441], [3.007, 3.103, 18.714]]}, "structure_after_r2SCAN": {"cell_angstrom": [10.5, 10.5, 30.0], "elements": "O Si O O Si Si O O O O O Si O Si O Si O O Si O O O O Si Si O Si O Si O Si O O O Si Si O O Si O O O Si O Si O Si Si Si O O O Si Si O O O Si O O O O O O O Si O O O O O O O O O Hf Hf O O O O O O O O Hf O O O O O O O Hf O O O O O O Hf Hf O O O O Hf O Hf Hf O O O Hf Hf O O O O Hf O O O Hf O Hf O O O Hf Hf Hf O Hf O Hf O Hf Hf Hf Hf O O Hf O O O O O Nb Ce O Ce O O Ce O O O O Ce O Ce O O Ce Nb O O", "tags": "1000001100100110001011011011110010101011100100010011000011100010000010102122111222221221122212122111122111111221111212211121222222222211112211111111111111111111111111111", "positions_angstrom": [[8.478, 9.351, 9.793], [5.124, 1.172, 6.409], [5.323, 3.706, 8.747], [8.865, 1.651, 6.112], [7.66, 2.62, 6.631], [10.136, 1.412, 7.082], [4.726, 1.86, 14.028], [4.027, 0.542, 10.454], [8.237, 4.099, 6.379], [4.528, 6.225, 8.753], [10.394, 8.66, 12.279], [8.641, 9.618, 8.239], [7.549, 8.554, 5.388], [3.331, 2.649, 13.84], [3.204, 2.726, 12.179], [0.167, 6.698, 8.773], [8.772, 8.165, 7.537], [3.753, 8.69, 9.214], [3.016, 10.089, 9.636], [9.89, 0.076, 7.961], [9.952, 4.262, 10.115], [7.348, 1.734, 12.884], [0.75, 8.021, 7.977], [9.619, 7.4, 11.678], [1.469, 9.01, 12.063], [2.434, 0.303, 8.273], [7.306, 8.724, 10.734], [8.036, 7.595, 11.644], [2.23, 3.413, 11.091], [3.164, 4.287, 10.09], [5.025, 7.752, 8.798], [9.002, 6.321, 5.569], [4.638, 6.698, 14.331], [10.246, 2.674, 8.111], [7.928, 2.297, 11.514], [6.013, 2.256, 8.944], [9.155, 1.817, 10.526], [3.163, 4.462, 7.35], [10.273, 2.706, 9.715], [1.068, 4.174, 12.071], [6.517, 2.184, 10.538], [3.552, 1.296, 6.029], [1.809, 5.321, 7.048], [2.315, 7.615, 12.221], [9.44, 5.14, 6.597], [1.423, 5.681, 8.601], [2.34, 0.419, 6.663], [9.978, 4.513, 11.704], [8.935, 7.883, 5.928], [7.305, 10.165, 7.515], [1.759, 9.715, 10.636], [1.12, 7.185, 18.548], [4.047, 4.688, 8.742], [1.264, 8.144, 6.428], [5.156, 1.198, 8.047], [0.493, 4.634, 6.327], [6.203, 7.938, 9.871], [4.593, 5.16, 14.968], [2.037, 9.763, 13.395], [9.471, 5.82, 8.075], [0.996, 1.225, 6.257], [10.416, 8.448, 5.524], [9.861, 5.958, 12.431], [2.024, 6.709, 6.181], [6.22, 2.295, 5.919], [6.49, 9.203, 6.466], [7.465, 2.416, 8.235], [5.609, 8.139, 7.322], [10.274, 7.11, 10.238], [2.268, 9.375, 6.141], [1.284, 2.392, 10.241], [5.518, 10.246, 5.732], [5.206, 5.232, 24.199], [3.726, 8.76, 20.397], [7.69, 10.481, 22.432], [9.165, 3.482, 23.818], [4.996, 3.485, 20.059], [6.341, 1.758, 20.556], [3.818, 1.726, 20.377], [2.44, 3.478, 22.433], [5.208, 8.73, 24.196], [7.687, 3.482, 22.436], [10.413, 3.49, 22.231], [5.208, 1.731, 24.196], [6.307, 8.686, 20.48], [6.575, 5.232, 22.726], [5.166, 10.483, 22.239], [1.945, 9.058, 17.019], [1.12, 10.42, 18.953], [2.44, 6.978, 22.435], [2.766, 1.726, 24.246], [10.46, 1.734, 24.185], [3.557, 10.435, 18.546], [1.327, 5.229, 22.718], [10.092, 3.702, 14.834], [8.02, 8.733, 24.247], [2.765, 5.226, 24.248], [3.826, 5.266, 20.049], [1.091, 8.631, 20.587], [6.338, 10.568, 18.663], [10.26, 3.53, 20.153], [1.33, 8.727, 22.716], [5.162, 6.984, 22.24], [9.005, 1.722, 20.422], [8.842, 10.455, 18.517], [6.279, 5.251, 20.574], [10.085, 10.467, 20.196], [3.76, 9.3, 15.24], [7.632, 5.195, 18.48], [1.33, 1.728, 22.715], [8.021, 1.73, 24.246], [6.305, 6.84, 18.521], [3.326, 4.255, 14.347], [7.602, 8.808, 18.829], [2.336, 1.681, 18.928], [2.766, 8.73, 24.246], [3.744, 7.387, 18.394], [7.689, 6.981, 22.436], [2.443, 10.479, 22.43], [1.886, 0.026, 15.502], [0.999, 5.255, 20.53], [2.011, 7.132, 14.952], [10.459, 5.234, 24.192], [7.668, 1.708, 18.911], [10.46, 8.73, 24.187], [9.166, 6.98, 23.82], [5.16, 3.487, 22.241], [10.413, 6.982, 22.231], [8.018, 5.231, 24.249], [3.911, 3.477, 23.825], [9.167, 10.48, 23.816], [6.578, 1.731, 22.725], [10.416, 10.482, 22.231], [3.913, 10.478, 23.822], [9.03, 8.693, 20.367], [10.467, 2.979, 16.788], [8.587, 2.084, 16.296], [5.003, 6.936, 20.137], [3.912, 6.977, 23.825], [6.578, 8.732, 22.724], [4.939, 10.523, 20.117], [6.83, 8.651, 16.802], [1.071, 1.798, 20.594], [10.208, 6.955, 20.062], [9.11, 3.249, 18.429], [9.021, 5.251, 19.991], [5.946, 4.432, 14.551], [6.816, 9.973, 11.564], [8.625, 3.708, 12.166], [3.483, 8.168, 13.717], [5.261, 0.676, 12.264], [7.961, 4.835, 16.566], [0.968, 5.407, 14.491], [6.479, 3.46, 18.626], [4.649, 9.1, 12.703], [5.065, 7.81, 16.65], [1.34, 1.518, 16.9], [1.122, 4.782, 16.597], [8.945, 7.237, 18.284], [2.138, 1.837, 14.48], [10.448, 8.042, 16.477], [1.089, 3.367, 18.63], [2.534, 5.178, 18.268], [10.598, 9.819, 15.372], [4.332, 5.514, 16.531], [7.818, 3.391, 14.925], [2.324, 8.848, 19.001], [9.878, 6.682, 15.126], [3.652, 3.275, 18.429]]}, "run_times": ["melt and quench of 2 cells with the learned potential PET-MAD, 64 runs (169 atoms): 2,095 to 5,695 s each on 4 vCPUs (AMD EPYC, Intel Xeon).", "r²SCAN relaxation, 127 runs (169 atoms): 546 to 6,864 s each on 16 vCPUs (AMD EPYC, Intel Xeon).", "HSE06 single point, 4 runs (169 atoms): 672 to 1,962 s each on 16 vCPUs (AMD EPYC, Intel Xeon).", "r²SCAN relaxation, with no result as it passed its time limit: 21,604 s on 16 vCPUs (Intel Xeon)."]}